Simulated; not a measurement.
{"property": "hyperfine couplings of a paramagnetic defect, as ESR and ENDOR would see them", "host": "zinc-blende InP", "formula": "InP", "defect": "Be on a site of In next to a vacancy of P", "symbol": "Be_In–v_P", "charge": 1, "spin_S": "1/2", "method": "Every coupling is calculated by DFT, and not measured, in the plane-wave PAW program VASP 6.6.1 (a patched build), with the tensors as in Szász, Hornos, Marsman and Gali (Phys. Rev. B 88, 075202). Each is under its method's name: the screened hybrid HSE06; DD-PBE0, an unscreened hybrid with a share of 1/ε∞ = 0.103 of exact exchange (with ε∞ from r²SCAN in our DFT code); the meta-GGA r²SCAN; or the GGA PBEsol. With less exact exchange a trapped carrier tends to spread further. The cell has 216 sites, on r²SCAN's lattice from our DFT code, with one mean-value k-point, a cutoff of 400 eV and the PAW files Be_sv, In and P_GW. The starting structure and the spin came from an earlier search over sites, shapes and spins, in r²SCAN and HSE06 in our DFT code. HSE06 relaxed it at that spin, aiming at forces under 0.05 eV/Å. Each method was then made self-consistent at that one structure and spin, from HSE06's orbitals. To show the one k-point's error, which is probably smaller in the hybrids, PBEsol was also run on a 2×2×2 Monkhorst–Pack mesh. It leaves out the frozen core's polarisation at In and P. No quadrupole coupling is given for In, as the field gradient there depends too much on the PAW file or on spin–orbit coupling. The calculation is scalar-relativistic, with no spin–orbit coupling, and so has no g shift and no orbital term. It has no vibrations either. Nuclear spins, moments and abundances are from EasySpin's table, after Stone (IAEA INDC(NDS)-0658 and 0650).", "lab_check": "For nuclei other than transition-metal guests' own, the method passed its check against 73 measured couplings of 45 centres: HSE06's median error in a coupling's size was 7%, with 65 within 30%. DD-PBE0's was 7%, r²SCAN's 10% and PBEsol's 19%. HSE06's median error in 16 measured quadrupole couplings' sizes was 8%, and 58 of 71 centres had the point group of their source's model. Signs weren't checked, and many of the measured values were read from abstracts or from others' tables. Another 8 measured centres have no finished calculation.", "known_error": "In tests in HSE06 on a few centres, the largest coupling of the atom with the most spin changed by up to 7% in a cell twice as large (5 centres, in SiC, AlN, Si₃N₄ and HfO₂), by up to 3% with a higher cutoff and finer grids (9 centres), and by under 1% when relaxed further (10). In the first two of those tests, weaker couplings changed by up to 11% and 6%. All of those were at the Γ point. For five more centres in smaller cells of InGaZnO₄, In₂O₃ and ZnO, three of them at a mean-value point, the higher cutoff and finer grids changed none by over 4%. In narrower gaps the spin reaches further, and the errors are larger: for Se⁺ in Si, in PBEsol, 512 sites on a mesh changed the nearest Si's coupling by about 20%, and a weaker one by over a factor of two. Each PAW file was tested on a few small radicals or free ions, against all-electron X2C in PySCF in the same functional, with the coupling's operator by our own code. Each isotope below has VASP's error in a for the worst test with s-like spin, and for the worst with pure p or d spin, whose a comes from polarisation alone, where there was such a test. Those errors are percentages of the all-electron HSE06 value, and a positive one lies on the side away from zero. With p or d spin, much of r²SCAN's and PBEsol's difference from HSE06 in a is this error in the core's treatment, so b and the atoms' spins compare the functionals more fairly. The field gradients weren't tested in that way. Quadrupole couplings of B, Zn, Ga, Ge and In may be somewhat off. Searching 61 defects again, with three times the random moves, found a lower state at 7 of their 183 stable charges (4%).", "definitions": "Couplings are for H = S·A·I, with the state's whole spin S, and include the sign of the isotope's magnetic moment. The isotropic part a is the contact term. The axial part b is half of the dipolar principal value of largest size, so an axial tensor has a + 2b along its axis and a − b across it. At g = 2, 28.0 MHz splits a line by 1 mT. Vzz is the electric field gradient's principal value of largest size, and η is |Vxx − Vyy|/|Vzz|. In the methods other than HSE06, b and Vzz are from the principal values whose axes lie nearest to HSE06's. An atom's spin is the net spin, in electrons, of all the space that is nearer to it than to any other atom, so a vacancy's is shared among its neighbours. The parts by angular momentum are those within its PAW sphere, which misses much of a diffuse orbital and can take in some of a neighbour's. Places are in Å from the defect's middle. They and the axes are in the Cartesian frame of the primitive cell below. A small v is a vacancy.", "notes": ["In the search this charge was never the lowest, at any Fermi level in the gap, so it would be seen only out of equilibrium, as after light or irradiation.", "The quadrupole coupling of Be may be somewhat too large, through its PAW file.", "In r²SCAN the a of Be is a little rough. "], "structure_in_HSE06": {"in_words": "One Be lies 0.59 Å from a 4-fold site of In, with 3 P at 2.16 Å. A 4-fold site of P is empty, 3.15 Å from the Be.", "atoms_as_element_x_y_z_spin": ["Be 0.91 -0.91 0.91 0.02", "P 1.91 -1.91 -0.71 0.00", "P -0.71 -1.91 1.91 0.00", "P 1.91 0.71 1.91 0.00", "In -2.42 -0.54 -2.43 0.31", "In 0.69 2.54 -2.57 0.15", "In -2.58 2.55 0.70 0.15"]}, "spin_on_all_atoms_by_element": {"HSE06": {"Be": 0.02, "In": 0.69, "P": 0.29}, "DD-PBE0": {"Be": 0.02, "In": 0.67, "P": 0.31}, "r²SCAN": {"Be": 0.02, "In": 0.67, "P": 0.31}, "PBEsol": {"Be": 0.02, "In": 0.66, "P": 0.32}, "PBEsol on the mesh": {"Be": 0.03, "In": 0.65, "P": 0.33}}, "isotopes": {"⁹Be": {"I": "3/2", "γ/2π_MHz/T": -5.983, "Q_barn": 0.0529, "natural_abundance_percent": 100.0, "tests_on_radicals": {"with s-like spin": {"all_electron_a_in_HSE06_MHz": -180, "VASP's_error_percent": {"HSE06": 0, "r²SCAN": -8, "PBEsol": 1}}, "VASP's_error_in_b_in_HSE06_percent": -4}}, "¹¹⁵In": {"I": "9/2", "γ/2π_MHz/T": 9.386, "Q_barn": 0.77, "natural_abundance_percent": 95.71, "tests_on_radicals": {"with s-like spin": {"all_electron_a_in_HSE06_MHz": 3007, "VASP's_error_percent": {"HSE06": -1, "r²SCAN": 1, "PBEsol": 4}}, "with pure p spin": {"all_electron_a_in_HSE06_MHz": -489, "VASP's_error_percent": {"HSE06": 8, "r²SCAN": 53, "PBEsol": 2}}, "VASP's_error_in_b_in_HSE06_percent": 2}}, "³¹P": {"I": "1/2", "γ/2π_MHz/T": 17.251, "natural_abundance_percent": 100.0, "tests_on_radicals": {"with s-like spin": {"all_electron_a_in_HSE06_MHz": 1159, "VASP's_error_percent": {"HSE06": 2, "r²SCAN": -4, "PBEsol": 3}}, "with pure p spin": {"all_electron_a_in_HSE06_MHz": 131, "VASP's_error_percent": {"HSE06": 14, "r²SCAN": -21, "PBEsol": 31}}, "VASP's_error_in_b_in_HSE06_percent": -1}}}, "about_the_shells": "No symmetry was imposed on the runs. The approximate point group has those of the crystal's operations that keep the nearby atoms within 0.07 Å (0.2 Å in a flexible network, if its bonds match), and the main spins and their couplings within 15%, in HSE06 or on a mesh if one was run. Spins and tensors are averaged over it, since the supercell and its k-point often have less symmetry than the defect. Where they split like nuclei by more than that, the group found is too low. A shell is the nuclei of one element that lie about as far from the defect's middle and whose principal values match within about 5% of the largest, by symmetry or by chance. Its values are their mean, and its place, neighbours and axis are those of one of them. Only the defect's own atoms, those with the most spin and the most strongly coupled are given, and none that lies nearly as close to the defect's image in the next cell. The values are for one frozen structure, whose spin can be gathered on fewer atoms than ESR finds. A real centre that hops or tunnels between like distortions shows their average, and one on another of the host's sites may differ.", "approximate_point_group": "Cs", "shells": [{"nucleus": "⁹Be", "count": 1, "role": "the defect's own", "place_Å": "0.91 -0.91 0.91", "from_the_nearest_atom_with_the_most_spin_Å": 4.73, "neighbours": "3 P at 2.16 Å", "spin_on_each_atom": {"HSE06": 0.021, "DD-PBE0": 0.021, "r²SCAN": 0.019, "PBEsol": 0.022, "PBEsol on the mesh": 0.026}, "spin_in_its_sphere_in_HSE06": {"s": 0.001, "p": 0.001}, "isotropic_a_MHz": {"HSE06": -0.91, "DD-PBE0": -1.03, "r²SCAN": -1.14, "PBEsol": -1.21, "PBEsol on the mesh": -1.01}, "axial_b_MHz": {"HSE06": -0.12, "DD-PBE0": -0.12, "r²SCAN": -0.1, "PBEsol": -0.12, "PBEsol on the mesh": -0.16}, "principal_values_in_HSE06_MHz": [-1.16, -0.79, -0.78], "axis_of_b_in_HSE06": "0.61 -0.52 0.61", "quadrupole_coupling_eQVzz/h_MHz": {"HSE06": 1.73, "DD-PBE0": 1.7, "r²SCAN": 1.66, "PBEsol": 1.65, "PBEsol on the mesh": 1.62}, "η_in_HSE06": 0.01}, {"nucleus": "¹¹⁵In", "count": 1, "role": "the one with the most spin in HSE06", "place_Å": "-2.42 -0.54 -2.43", "neighbours": "3 P at 2.54 to 2.55 Å", "spin_on_each_atom": {"HSE06": 0.313, "DD-PBE0": 0.289, "r²SCAN": 0.298, "PBEsol": 0.266, "PBEsol on the mesh": 0.268}, "spin_in_its_sphere_in_HSE06": {"s": 0.037, "p": 0.144, "d": 0.004}, "isotropic_a_MHz": {"HSE06": 800, "DD-PBE0": 722, "r²SCAN": 747, "PBEsol": 649, "PBEsol on the mesh": 646}, "axial_b_MHz": {"HSE06": 82.9, "DD-PBE0": 79.2, "r²SCAN": 83.6, "PBEsol": 73.5, "PBEsol on the mesh": 74.0}, "principal_values_in_HSE06_MHz": [966, 718, 716], "axis_of_b_in_HSE06": "0.57 0.59 0.57"}, {"nucleus": "¹¹⁵In", "count": 2, "place_Å": "0.69 2.54 -2.57", "from_the_nearest_atom_with_the_most_spin_Å": 4.37, "neighbours": "3 P at 2.51 to 2.52 Å", "spin_on_each_atom": {"HSE06": 0.15, "DD-PBE0": 0.148, "r²SCAN": 0.145, "PBEsol": 0.146, "PBEsol on the mesh": 0.144}, "spin_in_its_sphere_in_HSE06": {"s": 0.007, "p": 0.065, "d": 0.003}, "isotropic_a_MHz": {"HSE06": 105, "DD-PBE0": 105, "r²SCAN": 96.8, "PBEsol": 109, "PBEsol on the mesh": 95.1}, "axial_b_MHz": {"HSE06": 36.9, "DD-PBE0": 38.4, "r²SCAN": 38.5, "PBEsol": 39.4, "PBEsol on the mesh": 38.3}, "principal_values_in_HSE06_MHz": [178, 68.3, 67.1], "axis_of_b_in_HSE06": "0.57 0.58 -0.58"}, {"nucleus": "³¹P", "count": 1, "place_Å": "-3.88 0.95 -3.88", "from_the_nearest_atom_with_the_most_spin_Å": 2.54, "neighbours": "4 In at 2.54 to 2.58 Å", "spin_on_each_atom": {"HSE06": 0.05, "DD-PBE0": 0.05, "r²SCAN": 0.051, "PBEsol": 0.048, "PBEsol on the mesh": 0.047}, "spin_in_its_sphere_in_HSE06": {"s": 0.002, "p": 0.023, "d": 0.001}, "isotropic_a_MHz": {"HSE06": 44.0, "DD-PBE0": 35.3, "r²SCAN": 48.5, "PBEsol": 29.2, "PBEsol on the mesh": 31.0}, "axial_b_MHz": {"HSE06": 16.1, "DD-PBE0": 16.4, "r²SCAN": 16.9, "PBEsol": 15.5, "PBEsol on the mesh": 14.8}, "principal_values_in_HSE06_MHz": [76.3, 28.8, 26.8], "axis_of_b_in_HSE06": "0.67 -0.32 0.67"}, {"nucleus": "¹¹⁵In", "count": 2, "place_Å": "-5.32 -3.51 -2.38", "from_the_nearest_atom_with_the_most_spin_Å": 4.15, "neighbours": "4 P at 2.55 to 2.59 Å", "spin_on_each_atom": {"HSE06": 0.009, "DD-PBE0": 0.009, "r²SCAN": 0.009, "PBEsol": 0.009, "PBEsol on the mesh": 0.009}, "spin_in_its_sphere_in_HSE06": {"s": 0.003, "p": 0.005, "d": 0.002}, "isotropic_a_MHz": {"HSE06": 64.0, "DD-PBE0": 62.5, "r²SCAN": 60.4, "PBEsol": 62.5, "PBEsol on the mesh": 50.3}, "axial_b_MHz": {"HSE06": 3.99, "DD-PBE0": 3.93, "r²SCAN": 4.13, "PBEsol": 3.68, "PBEsol on the mesh": 3.63}, "principal_values_in_HSE06_MHz": [72.0, 60.5, 59.4], "axis_of_b_in_HSE06": "0.47 0.40 0.79"}, {"nucleus": "¹¹⁵In", "count": 1, "place_Å": "-5.35 -0.57 -5.35", "from_the_nearest_atom_with_the_most_spin_Å": 4.14, "neighbours": "4 P at 2.55 to 2.58 Å", "spin_on_each_atom": {"HSE06": 0.011, "DD-PBE0": 0.011, "r²SCAN": 0.01, "PBEsol": 0.01, "PBEsol on the mesh": 0.011}, "spin_in_its_sphere_in_HSE06": {"s": 0.002, "p": 0.007, "d": 0.003}, "isotropic_a_MHz": {"HSE06": 55.8, "DD-PBE0": 51.9, "r²SCAN": 49.6, "PBEsol": 48.6, "PBEsol on the mesh": 54.8}, "axial_b_MHz": {"HSE06": 4.96, "DD-PBE0": 4.85, "r²SCAN": 5.03, "PBEsol": 4.54, "PBEsol on the mesh": 4.57}, "principal_values_in_HSE06_MHz": [65.7, 51.4, 50.2], "axis_of_b_in_HSE06": "0.48 0.74 0.48"}, {"nucleus": "³¹P", "count": 2, "place_Å": "-0.89 -2.02 -3.82", "from_the_nearest_atom_with_the_most_spin_Å": 2.55, "neighbours": "4 In at 2.55 to 2.59 Å", "spin_on_each_atom": {"HSE06": 0.032, "DD-PBE0": 0.032, "r²SCAN": 0.033, "PBEsol": 0.031, "PBEsol on the mesh": 0.033}, "spin_in_its_sphere_in_HSE06": {"s": 0.002, "p": 0.013, "d": 0.001}, "isotropic_a_MHz": {"HSE06": 29.6, "DD-PBE0": 24.8, "r²SCAN": 33.0, "PBEsol": 21.4, "PBEsol on the mesh": 19.0}, "axial_b_MHz": {"HSE06": 9.61, "DD-PBE0": 9.87, "r²SCAN": 10.1, "PBEsol": 9.13, "PBEsol on the mesh": 10.1}, "principal_values_in_HSE06_MHz": [48.8, 20.9, 19.1], "axis_of_b_in_HSE06": "-0.32 0.70 0.63"}, {"nucleus": "¹¹⁵In", "count": 2, "place_Å": "3.53 2.38 -5.34", "from_the_nearest_atom_with_the_most_spin_Å": 7.24, "neighbours": "4 P at 2.55 to 2.59 Å", "spin_on_each_atom": {"HSE06": 0.005, "DD-PBE0": 0.005, "r²SCAN": 0.005, "PBEsol": 0.005, "PBEsol on the mesh": 0.005}, "spin_in_its_sphere_in_HSE06": {"s": 0.001, "p": 0.002, "d": 0.001}, "isotropic_a_MHz": {"PBEsol": 37.7, "PBEsol on the mesh": 25.0}, "axial_b_MHz": {"HSE06": 1.83, "DD-PBE0": 1.87, "r²SCAN": 1.98, "PBEsol": 1.81, "PBEsol on the mesh": 1.73}, "principal_values_in_HSE06_MHz": [35.3, 30.1, 29.5], "axis_of_b_in_HSE06": "0.36 0.81 -0.46"}], "agreement_between_methods": {"about": "Each is against HSE06. The overlap is 1 − Σ|s − s′|/Σ(|s| + |s′|) over all atoms, and is 1 where their spins are the same. The counts and the mean are over the shells above that have a principal value of 5 MHz or more in HSE06, and the mean is of the changes' sizes, in the principal value whose axis lies nearest to that of HSE06's largest.", "DD-PBE0": {"overlap_of_the_atoms'_spins": 0.97, "shells_with_the_same_sign_of_a": "7 of 7", "same_strongest_shell": true, "mean_change_in_the_largest_principal_value_percent": 6}, "r²SCAN": {"overlap_of_the_atoms'_spins": 0.97, "shells_with_the_same_sign_of_a": "7 of 7", "same_strongest_shell": true, "mean_change_in_the_largest_principal_value_percent": 6}, "PBEsol": {"overlap_of_the_atoms'_spins": 0.94, "shells_with_the_same_sign_of_a": "7 of 7", "same_strongest_shell": true, "mean_change_in_the_largest_principal_value_percent": 14}}, "host_crystal": {"space_group": "F-43m", "primitive_cell_Å": ["2.9534 -2.9534 0.0000", "-2.9534 0.0000 -2.9533", "2.9534 2.9534 0.0000"], "supercell_matrix": [[-3, -6, -3], [-3, 0, 3], [-3, 0, -3]], "nearest_image_Å": 17.7}, "run_times": ["a rough start in PBEsol or PBEsol+U, an HSE06 relaxation, and the couplings in HSE06 and then in the three other methods, and in PBEsol on a mesh, in VASP (215 atoms): 39,713 s on 32 vCPUs (Intel Xeon)."]}